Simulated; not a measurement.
{"series": "On surfaces of HfO₂ that end in a halide, a metal atom takes 1 acac in exchange for the surface's halide", "what_changes": "the face or the site", "about": "These values are gathered from the members' own records, and the series may have further members that aren't given here. A pair of members is compared in the methods that have both. The methods disagree on it if two put it in opposite orders, each by more than any stated margin, and it's otherwise too close to tell if one is within that margin. Signs are counted likewise. A percentage is null where the mean size is within the margin. Agreement between methods doesn't show that they're right.", "quantities": [{"quantity": "the energy to take up the last ligand from its acid, in eV", "methods_and_checks": ["A model of a step in thermal atomic layer etching. Materials and reagents are varied systematically, so this pair needn't be a known or workable etch. Each value is the energy of its equation's right side less the left, so a large positive one is a very unfavourable step. What isn't in square brackets is a gas. Each gas is the one written molecule, though some would condense or form dimers, as those of Al and Ga do strongly. Plane-wave PAW DFT, with no zero-point terms. Learned potentials proposed the structures, r²SCAN+rVV10 converged them, and any other method is a single point on those. RPBE has no dispersion term, so can put a state that dispersion binds, as it does a large adsorbed molecule, far too high. This sort missed our check against the temperatures at which chlorosilanes and TiCl₄ begin to etch fluoride powders, which tests only an order. Over 17 cases, the energy of an atom's whole removal from one flat face in r²SCAN+rVV10 put 28 of 38 like pairs (74%) in the measured order, where the mark was 75% and chance gives 50%. Those cases rest on seven slabs, and no other ligand or sort of surface was tested. With two or more ligands on the atom, one search alone can miss a far lower form. "], "members": [{"member": "amorphous HfO₂ with 6.7 F per nm²", "note": "[surface] + Hacac → [Hf with 1 acac] + HF. It starts from a rebuilt surface, 0.21 eV below the prepared one in r²SCAN+rVV10, in which the Hf atom has 5 F and 1 O as neighbours. An O and an F beside that atom have traded sites. With 1 acac, 1 of the surface's own F has gone to a new site, and that state's energy includes this, on which the methods can differ much. acac is acetylacetonate. The whole face can rebuild to a lower form. Its own record lists a doubt.", "r²SCAN+rVV10": -0.43, "HSE06-D3(BJ)": -0.4, "rev-vdW-DF2": -0.13, "ωB97M-V": -0.55}, {"member": "chlorinated monoclinic HfO₂(-111), with 9.2 Cl per nm²", "note": "[surface] + Hacac → [Hf with 1 acac] + HCl. It starts from a rebuilt surface, 0.76 eV below the prepared one in r²SCAN+rVV10, in which the Hf atom has already come out onto the surface, 3.2 Å from its site, and has 5 Cl and 1 O as neighbours. Some O and Cl have also changed sites. acac is acetylacetonate. Its own record lists a doubt.", "r²SCAN+rVV10": -0.49, "HSE06-D3(BJ)": -0.41, "rev-vdW-DF2": -0.38, "ωB97M-V": -0.64}, {"member": "fluorinated monoclinic HfO₂(-111), with 18.3 F per nm²", "note": "[surface] + Hacac → [Hf with 1 acac] + HF. It starts from a rebuilt surface, 1.19 eV below the prepared one in r²SCAN+rVV10, in which the Hf atom has already come out onto the surface, 6.3 Å from its site, and has 6 F as neighbours. An O and an F have also traded sites 8 Å from that atom, which gives 0.2 eV of that gain. With 1 acac, 1 of the surface's own O has changed site. That state's energy includes this, on which the methods can differ much. acac is acetylacetonate. The whole face can rebuild to a lower form. Its own record lists a doubt.", "r²SCAN+rVV10": -1.09, "HSE06-D3(BJ)": -1.05, "rev-vdW-DF2": -0.72, "RPBE": 0.63, "ωB97M-V": -1.18}]}, {"quantity": "the energy for the atom to leave with its ligands, in eV", "methods_and_checks": ["A model of a step in thermal atomic layer etching. Materials and reagents are varied systematically, so this pair needn't be a known or workable etch. Each value is the energy of its equation's right side less the left, so a large positive one is a very unfavourable step. What isn't in square brackets is a gas. Each gas is the one written molecule, though some would condense or form dimers, as those of Al and Ga do strongly. Plane-wave PAW DFT, with no zero-point terms. Learned potentials proposed the structures, r²SCAN+rVV10 converged them, and any other method is a single point on those. RPBE has no dispersion term, so can put a state that dispersion binds, as it does a large adsorbed molecule, far too high. This sort missed our check against the temperatures at which chlorosilanes and TiCl₄ begin to etch fluoride powders, which tests only an order. Over 17 cases, the energy of an atom's whole removal from one flat face in r²SCAN+rVV10 put 28 of 38 like pairs (74%) in the measured order, where the mark was 75% and chance gives 50%. Those cases rest on seven slabs, and no other ligand or sort of surface was tested. With two or more ligands on the atom, one search alone can miss a far lower form. "], "members": [{"member": "amorphous HfO₂ with 6.7 F per nm²", "note": "[Hf with 1 acac] → [vacancy] + HfF₃(acac). It starts from a rebuilt surface, 0.21 eV below the prepared one in r²SCAN+rVV10, in which the Hf atom has 5 F and 1 O as neighbours. An O and an F beside that atom have traded sites. With 1 acac, 1 of the surface's own F has gone to a new site, and that state's energy includes this, on which the methods can differ much. Around the vacancy, 1 of the surface's own O has changed site. That state's energy includes this, on which the methods can differ much. The whole face can rebuild to a lower form. Its own record lists a doubt.", "r²SCAN+rVV10": 4.66, "HSE06-D3(BJ)": 4.37, "rev-vdW-DF2": 3.59, "ωB97M-V": 4.83}, {"member": "chlorinated monoclinic HfO₂(-111), with 9.2 Cl per nm²", "note": "[Hf with 1 acac] → [vacancy] + HfCl₃(acac). It starts from a rebuilt surface, 0.76 eV below the prepared one in r²SCAN+rVV10, in which the Hf atom has already come out onto the surface, 3.2 Å from its site, and has 5 Cl and 1 O as neighbours. Some O and Cl have also changed sites. Around the vacancy, 1 of the surface's own O has changed site. That state's energy includes this, on which the methods can differ much. Its own record lists a doubt.", "r²SCAN+rVV10": 2.32, "HSE06-D3(BJ)": 2.54, "rev-vdW-DF2": 1.88, "ωB97M-V": 2.61}, {"member": "fluorinated monoclinic HfO₂(-111), with 18.3 F per nm²", "note": "[Hf with 1 acac] → [vacancy] + HfF₃(acac). It starts from a rebuilt surface, 1.19 eV below the prepared one in r²SCAN+rVV10, in which the Hf atom has already come out onto the surface, 6.3 Å from its site, and has 6 F as neighbours. An O and an F have also traded sites 8 Å from that atom, which gives 0.2 eV of that gain. With 1 acac, 1 of the surface's own O has changed site. That state's energy includes this, on which the methods can differ much. The whole face can rebuild to a lower form. Its own record lists a doubt.", "r²SCAN+rVV10": 3.56, "HSE06-D3(BJ)": 3.34, "rev-vdW-DF2": 2.74, "RPBE": 0.45, "ωB97M-V": 3.66}]}, {"quantity": "the energy of the whole removal from this site, in eV", "methods_and_checks": ["A model of a step in thermal atomic layer etching. Materials and reagents are varied systematically, so this pair needn't be a known or workable etch. Each value is the energy of its equation's right side less the left, so a large positive one is a very unfavourable step. What isn't in square brackets is a gas. Each gas is the one written molecule, though some would condense or form dimers, as those of Al and Ga do strongly. Plane-wave PAW DFT, with no zero-point terms. Learned potentials proposed the structures, r²SCAN+rVV10 converged them, and any other method is a single point on those. RPBE has no dispersion term, so can put a state that dispersion binds, as it does a large adsorbed molecule, far too high. This sort missed our check against the temperatures at which chlorosilanes and TiCl₄ begin to etch fluoride powders, which tests only an order. Over 17 cases, the energy of an atom's whole removal from one flat face in r²SCAN+rVV10 put 28 of 38 like pairs (74%) in the measured order, where the mark was 75% and chance gives 50%. Those cases rest on seven slabs, and no other ligand or sort of surface was tested. With two or more ligands on the atom, one search alone can miss a far lower form. "], "members": [{"member": "amorphous HfO₂ with 6.7 F per nm²", "note": "[surface] + Hacac → [vacancy] + HfF₃(acac) + HF. It starts from a rebuilt surface, 0.21 eV below the prepared one in r²SCAN+rVV10, in which the Hf atom has 5 F and 1 O as neighbours. An O and an F beside that atom have traded sites. Around the vacancy, 1 of the surface's own O has changed site. That state's energy includes this, on which the methods can differ much. The whole face can rebuild to a lower form. Its own record lists a doubt.", "r²SCAN+rVV10": 4.23, "HSE06-D3(BJ)": 3.97, "rev-vdW-DF2": 3.46, "RPBE": 2.02, "ωB97M-V": 4.28}, {"member": "chlorinated monoclinic HfO₂(-111), with 9.2 Cl per nm²", "note": "[surface] + Hacac → [vacancy] + HfCl₃(acac) + HCl. It starts from a rebuilt surface, 0.76 eV below the prepared one in r²SCAN+rVV10, in which the Hf atom has already come out onto the surface, 3.2 Å from its site, and has 5 Cl and 1 O as neighbours. Some O and Cl have also changed sites. Around the vacancy, 1 of the surface's own O has changed site. That state's energy includes this, on which the methods can differ much. Its own record lists a doubt.", "r²SCAN+rVV10": 1.83, "HSE06-D3(BJ)": 2.13, "rev-vdW-DF2": 1.5, "RPBE": -0.08, "ωB97M-V": 1.97}, {"member": "fluorinated monoclinic HfO₂(-111), with 18.3 F per nm²", "note": "[surface] + Hacac → [vacancy] + HfF₃(acac) + HF. It starts from a rebuilt surface, 1.19 eV below the prepared one in r²SCAN+rVV10, in which the Hf atom has already come out onto the surface, 6.3 Å from its site, and has 6 F as neighbours. An O and an F have also traded sites 8 Å from that atom, which gives 0.2 eV of that gain. The whole face can rebuild to a lower form. Its own record lists a doubt.", "r²SCAN+rVV10": 2.48, "HSE06-D3(BJ)": 2.29, "rev-vdW-DF2": 2.01, "RPBE": 1.07, "ωB97M-V": 2.49}], "agreement": {"margin": 0.03, "all methods but RPBE": {"on_each_member's_sign": {"agree": 3, "disagree": 0}, "on_each_pair's_order": {"agree": 3, "disagree": 0}}, "all methods": {"on_each_member's_sign": {"agree": 2, "disagree": 1}, "on_each_pair's_order": {"agree": 3, "disagree": 0}}, "HSE06-D3(BJ) against r²SCAN+rVV10": {"on_each_member's_sign": {"agree": 3, "disagree": 0}, "on_each_pair's_order": {"agree": 3, "disagree": 0}, "mean_difference": -0.05, "mean_absolute_difference_as_percent_of_the_mean_size": 8.8, "mean_absolute_difference_in_changes_between_members_as_percent_of_their_mean_size": 23.3}, "rev-vdW-DF2 against r²SCAN+rVV10": {"on_each_member's_sign": {"agree": 3, "disagree": 0}, "on_each_pair's_order": {"agree": 3, "disagree": 0}, "mean_difference": -0.523, "mean_absolute_difference_as_percent_of_the_mean_size": 18.4, "mean_absolute_difference_in_changes_between_members_as_percent_of_their_mean_size": 18.3}, "ωB97M-V against r²SCAN+rVV10": {"on_each_member's_sign": {"agree": 3, "disagree": 0}, "on_each_pair's_order": {"agree": 3, "disagree": 0}, "mean_difference": 0.0667, "mean_absolute_difference_as_percent_of_the_mean_size": 2.3, "mean_absolute_difference_in_changes_between_members_as_percent_of_their_mean_size": 5.4}, "RPBE against r²SCAN+rVV10": {"on_each_member's_sign": {"agree": 2, "disagree": 1}, "on_each_pair's_order": {"agree": 3, "disagree": 0}, "mean_difference": -1.84, "mean_absolute_difference_as_percent_of_the_mean_size": 64.8, "mean_absolute_difference_in_changes_between_members_as_percent_of_their_mean_size": 33.3}}}, {"quantity": "the energy to take up the last ligand from another reagent, in eV", "methods_and_checks": ["A model of a step in thermal atomic layer etching. Materials and reagents are varied systematically, so this pair needn't be a known or workable etch. Each value is the energy of its equation's right side less the left, so a large positive one is a very unfavourable step. What isn't in square brackets is a gas. Each gas is the one written molecule, though some would condense or form dimers, as those of Al and Ga do strongly. Plane-wave PAW DFT, with no zero-point terms. Learned potentials proposed the structures, r²SCAN+rVV10 converged them, and any other method is a single point on those. RPBE has no dispersion term, so can put a state that dispersion binds, as it does a large adsorbed molecule, far too high. This sort missed our check against the temperatures at which chlorosilanes and TiCl₄ begin to etch fluoride powders, which tests only an order. Over 17 cases, the energy of an atom's whole removal from one flat face in r²SCAN+rVV10 put 28 of 38 like pairs (74%) in the measured order, where the mark was 75% and chance gives 50%. Those cases rest on seven slabs, and no other ligand or sort of surface was tested. With two or more ligands on the atom, one search alone can miss a far lower form. "], "members": [{"member": "amorphous HfO₂ with 6.7 F per nm²", "note": "[surface] + Sn(acac)₂ → [Hf with 1 acac] + SnF(acac). It starts from a rebuilt surface, 0.21 eV below the prepared one in r²SCAN+rVV10, in which the Hf atom has 5 F and 1 O as neighbours. An O and an F beside that atom have traded sites. With 1 acac, 1 of the surface's own F has gone to a new site, and that state's energy includes this, on which the methods can differ much. The whole face can rebuild to a lower form. Its own record lists a doubt.", "r²SCAN+rVV10": -0.66, "HSE06-D3(BJ)": -0.63, "rev-vdW-DF2": -0.39, "ωB97M-V": -0.7}, {"member": "fluorinated monoclinic HfO₂(-111), with 18.3 F per nm²", "note": "[surface] + Sn(acac)₂ → [Hf with 1 acac] + SnF(acac). It starts from a rebuilt surface, 1.19 eV below the prepared one in r²SCAN+rVV10, in which the Hf atom has already come out onto the surface, 6.3 Å from its site, and has 6 F as neighbours. An O and an F have also traded sites 8 Å from that atom, which gives 0.2 eV of that gain. With 1 acac, 1 of the surface's own O has changed site. That state's energy includes this, on which the methods can differ much. The whole face can rebuild to a lower form. Its own record lists a doubt.", "r²SCAN+rVV10": -1.31, "HSE06-D3(BJ)": -1.28, "rev-vdW-DF2": -0.98, "RPBE": 0.06, "ωB97M-V": -1.32}]}, {"quantity": "the energy of the whole removal from this site by that reagent, in eV", "methods_and_checks": ["A model of a step in thermal atomic layer etching. Materials and reagents are varied systematically, so this pair needn't be a known or workable etch. Each value is the energy of its equation's right side less the left, so a large positive one is a very unfavourable step. What isn't in square brackets is a gas. Each gas is the one written molecule, though some would condense or form dimers, as those of Al and Ga do strongly. Plane-wave PAW DFT, with no zero-point terms. Learned potentials proposed the structures, r²SCAN+rVV10 converged them, and any other method is a single point on those. RPBE has no dispersion term, so can put a state that dispersion binds, as it does a large adsorbed molecule, far too high. This sort missed our check against the temperatures at which chlorosilanes and TiCl₄ begin to etch fluoride powders, which tests only an order. Over 17 cases, the energy of an atom's whole removal from one flat face in r²SCAN+rVV10 put 28 of 38 like pairs (74%) in the measured order, where the mark was 75% and chance gives 50%. Those cases rest on seven slabs, and no other ligand or sort of surface was tested. With two or more ligands on the atom, one search alone can miss a far lower form. "], "members": [{"member": "amorphous HfO₂ with 6.7 F per nm²", "note": "[surface] + Sn(acac)₂ → [vacancy] + HfF₃(acac) + SnF(acac). It starts from a rebuilt surface, 0.21 eV below the prepared one in r²SCAN+rVV10, in which the Hf atom has 5 F and 1 O as neighbours. An O and an F beside that atom have traded sites. Around the vacancy, 1 of the surface's own O has changed site. That state's energy includes this, on which the methods can differ much. The whole face can rebuild to a lower form. Its own record lists a doubt.", "r²SCAN+rVV10": 4.0, "HSE06-D3(BJ)": 3.74, "rev-vdW-DF2": 3.2, "RPBE": 1.45, "ωB97M-V": 4.14}, {"member": "fluorinated monoclinic HfO₂(-111), with 18.3 F per nm²", "note": "[surface] + Sn(acac)₂ → [vacancy] + HfF₃(acac) + SnF(acac). It starts from a rebuilt surface, 1.19 eV below the prepared one in r²SCAN+rVV10, in which the Hf atom has already come out onto the surface, 6.3 Å from its site, and has 6 F as neighbours. An O and an F have also traded sites 8 Å from that atom, which gives 0.2 eV of that gain. The whole face can rebuild to a lower form. Its own record lists a doubt.", "r²SCAN+rVV10": 2.25, "HSE06-D3(BJ)": 2.06, "rev-vdW-DF2": 1.75, "RPBE": 0.51, "ωB97M-V": 2.34}], "agreement": {"margin": 0.03, "all methods but RPBE": {"on_each_member's_sign": {"agree": 2, "disagree": 0}, "on_each_pair's_order": {"agree": 1, "disagree": 0}}, "all methods": {"on_each_member's_sign": {"agree": 2, "disagree": 0}, "on_each_pair's_order": {"agree": 1, "disagree": 0}}, "HSE06-D3(BJ) against r²SCAN+rVV10": {"on_each_member's_sign": {"agree": 2, "disagree": 0}, "on_each_pair's_order": {"agree": 1, "disagree": 0}, "mean_difference": -0.225, "mean_absolute_difference_as_percent_of_the_mean_size": 7.2, "mean_absolute_difference_in_changes_between_members_as_percent_of_their_mean_size": 4.0}, "rev-vdW-DF2 against r²SCAN+rVV10": {"on_each_member's_sign": {"agree": 2, "disagree": 0}, "on_each_pair's_order": {"agree": 1, "disagree": 0}, "mean_difference": -0.65, "mean_absolute_difference_as_percent_of_the_mean_size": 20.8, "mean_absolute_difference_in_changes_between_members_as_percent_of_their_mean_size": 17.1}, "ωB97M-V against r²SCAN+rVV10": {"on_each_member's_sign": {"agree": 2, "disagree": 0}, "on_each_pair's_order": {"agree": 1, "disagree": 0}, "mean_difference": 0.115, "mean_absolute_difference_as_percent_of_the_mean_size": 3.7, "mean_absolute_difference_in_changes_between_members_as_percent_of_their_mean_size": 2.9}, "RPBE against r²SCAN+rVV10": {"on_each_member's_sign": {"agree": 2, "disagree": 0}, "on_each_pair's_order": {"agree": 1, "disagree": 0}, "mean_difference": -2.15, "mean_absolute_difference_as_percent_of_the_mean_size": 68.6, "mean_absolute_difference_in_changes_between_members_as_percent_of_their_mean_size": 46.3}}}]}